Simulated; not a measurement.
{"formula": "Cu6GeWS8", "space_group": "P6_3mc", "property": "electric field gradients and quadrupole couplings", "method": {"name": "r²SCAN", "program": "dft", "known_error": "In our tests on 74 crystals, 83 quadrupole couplings of various elements lay typically 10% from the measured ones, and within 25% four times in five, though small ones can be far off."}, "notes": ["The gradients are for atoms at rest. Vzz is the tensor's principal value of largest size. A coupling is the size of eQVzz/h, for the isotope's tabulated quadrupole moment Q (Stone, IAEA, INDC(NDS)-0833, 2021). A site's number counts its element's sites in the structure's order.", "Spin–orbit coupling is left out, which can move the gradients at and beside W. In our tests it moved some heavy elements' by next to nothing, and Bi's in Bi₂Se₃ by over half.", "We haven't compared a gradient at W with measurement, so the known error doesn't cover it.", "The remaining notes are on the crystal's structure and ground state.", "r²SCAN puts Cu's and Ag's filled d levels too high, so such a compound's gap is typically 0.6 to 1.1 eV too narrow, and can close."], "caution": "Some of these results are doubtful; see the notes after them.", "values": {"sites": {"Cu1": {"Vzz_1e21_V_per_m2": 6.34, "asymmetry": 0.89, "Vzz_axis": "at right angles to c", "isotope": "63Cu", "quadrupole_coupling_size_MHz": 33.7, "highest_NQR_line_MHz": 19.0}, "Cu2": {"Vzz_1e21_V_per_m2": -6.11, "asymmetry": 0.97, "Vzz_axis": "at right angles to c", "isotope": "63Cu", "quadrupole_coupling_size_MHz": 32.5, "highest_NQR_line_MHz": 18.6}, "Ge": {"Vzz_1e21_V_per_m2": -0.24, "asymmetry": 0.0, "isotope": "73Ge", "quadrupole_coupling_size_MHz": 1.13, "highest_NQR_line_MHz": 0.188}, "W": {"Vzz_1e21_V_per_m2": 1.96, "asymmetry": 0.0}, "S1": {"Vzz_1e21_V_per_m2": 13.4, "asymmetry": 0.0, "isotope": "33S", "quadrupole_coupling_size_MHz": 22.4, "highest_NQR_line_MHz": 11.2}, "S2": {"Vzz_1e21_V_per_m2": -0.91, "asymmetry": 0.0, "isotope": "33S", "quadrupole_coupling_size_MHz": 1.53, "highest_NQR_line_MHz": 0.765}, "S3": {"Vzz_1e21_V_per_m2": 12.5, "asymmetry": 0.1, "isotope": "33S", "quadrupole_coupling_size_MHz": 20.9, "highest_NQR_line_MHz": 10.5}, "S4": {"Vzz_1e21_V_per_m2": -1.22, "asymmetry": 0.18, "isotope": "33S", "quadrupole_coupling_size_MHz": 2.05, "highest_NQR_line_MHz": 1.03}}}, "structure": {"cell": {"a": 7.516, "c": 12.354}, "sites": [["Cu", "6c", 0.1615, 0.8385, 0], ["Cu", "6c", 0.4968, 0.5032, 0.2487], ["Ge", "2a", 0, 0, 0.2471], ["W", "2b", "1/3", "2/3", 0.8762], ["S", "2a", 0, 0, 0.429], ["S", "2b", "1/3", "2/3", 0.6938], ["S", "6c", 0.164, 0.836, 0.1851], ["S", "6c", 0.4969, 0.5031, 0.9363]], "relaxed_in": "r²SCAN", "starting_structure": "a measured one from the Crystallography Open Database"}, "ground_state": {"method": "r²SCAN", "program": "dft", "energy_above_hull_meV_per_atom": 0, "magnetic_order": "none"}, "notes_on_the_results": {"notes": ["By Löwdin's projections, Cu1's d orbitals hold 9.74 electrons, and dxy + dx²−y² − (dxz + dyz)/2 − dz² is +0.07, with z along the axis of Vzz; Cu2's d orbitals hold 9.74 electrons, and dxy + dx²−y² − (dxz + dyz)/2 − dz² is −0.09, with z along the axis of Vzz. These counts move charge from anions to cations, so they compare only between sites with like neighbours, and to about 0.03 electron. A positive imbalance makes Vzz more positive, but uneven p orbitals, which aren't counted, often outweigh it.", "Where the asymmetry is near 1, Vzz's sign and axis say little."]}, "run_times": {"this_property": ["r²SCAN single point with electric field gradients (32 atoms, 75 k-points): 77 s on 4 vCPUs (AMD EPYC).", "r²SCAN single point (32 atoms, 75 k-points): 96 s on 4 vCPUs (AMD EPYC).", "Together these used 12 vCPU-minutes."]}}